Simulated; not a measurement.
{"formula": "Sc3ZrO", "space_group": "P4/mmm", "property": "Bader charges", "method": {"name": "r²SCAN, with Bader's analysis of the density", "program": "our DFT code", "known_error": "In our tests on over 100 crystals, our DFT code's and VASP's mean charges of an element differed by 0.01 e in the median, and by about 0.3 e at most, in perchlorates, where our DFT code's match a calculation with all the electrons."}, "notes": ["A Bader charge is not an oxidation state: in a salt it's usually smaller, and in an alloy it also counts how the atoms share the space.", "Our own script averages the atoms' charges, and gives any maximum of the density on a bond between two like atoms of a non-metal or metalloid to those atoms.", "Electrons between the atoms, as in an electride, count as an atom's unless the density has a maximum there.", "The remaining notes are on the crystal's structure and ground state.", "r²SCAN can give a metal moments that are too large, or that the real one lacks, and can choose the wrong order."], "caution": "The crystal's structure or ground state is in some doubt; see the notes after the results.", "values": {"mean_charges_e": {"Sc": 1.06, "Zr": -1.6, "O": -1.57}, "mean_basin_volumes_Å3": {"Sc": 14.8, "Zr": 37.3, "O": 12.9}}, "structure": {"cell": {"a": 4.634, "c": 4.398}, "sites": [["Sc", "1a", 0, 0, 0], ["Sc", "2e", 0, 0.5, 0.5], ["Zr", "1c", 0.5, 0.5, 0], ["O", "1b", 0, 0, 0.5]], "relaxed_in": "r²SCAN", "starting_structure": "a calculated one from the Alexandria database"}, "ground_state": {"method": "r²SCAN", "program": "our DFT code", "energy_above_hull_meV_per_atom": 110, "magnetic_order": "antiferromagnetic"}, "notes_on_the_results": {"notes": ["The remaining notes are on the crystal's structure and ground state.", "The crystal's relaxation began in space group Pm-3m with 5 atoms in the primitive cell, and didn't keep that symmetry.", "Another structure of this formula, one from Alexandria in space group Cm, lies 74 meV per atom below the crystal.", "Against the structure on which the magnetic orders were first compared, the lowest one's relaxation strains the crystal by up to 3.4%."]}, "run_times": {"this_property": ["Our DFT code, r²SCAN single point with Bader charges (10 atoms, 512 k-points, spin-polarised): 16 s on 16 vCPUs (AMD EPYC)."]}}